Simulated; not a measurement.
{"formula": "SrAs", "space_group": "P-62m", "property": "point defect", "of": {"defect": "O on As's site", "site": ["As", "4h", "1/3", "2/3", 0.2076]}, "method": {"name": "DD-RSH-CAM supercell at one k-point, with the atoms held where r²SCAN+rVV10 left them after a search in PBEsol, and corrected for its size", "program": "VASP 6.6.1, with our DFT code for the band gap and the permittivities, our DFT code for the step to the valence-band top, and pydefect 0.10.1 for the correction", "known_error": "Seventeen donors' levels were 0.19 eV from measured ones on average, but the six deeper than 0.1 eV were 0.4 off and the worst 1.7. Any check of this hybrid's levels against measurement, here or in the notes, used r²SCAN's step from the supercell's highest filled level to the valence-band top. None was repeated with the hybrid's own step, which is used here. That step is calculated in our DFT code, and is taken to be the same in VASP."}, "notes": ["Charges from +1 to −1 were calculated, in a supercell of 48 atoms whose images lie 10.3 Å apart. There, at one mean-value k-point, away from Γ, VASP relaxed eleven defect structures with PBEsol, and then, with r²SCAN+rVV10, the best at each charge that the defect held. A relaxation stops, often at its first step in the second functional, once it is predicted to gain under 4 meV more in the first or 8 meV in the second, and that gain is counted. One that runs out of steps may have up to 50 meV left. The size correction (after Kumagai and Oba) uses a static permittivity of 9.4 to 15.6 by axis. Of two sites it is on the one that is lowest at a charge of +1, by 0.22 eV in PBEsol. Its other charges were started only there, and on another site its levels may differ.", "Only the nearest neighbours are listed, so longer bonds may be left out."], "caution": "Some of these results are doubtful; see the notes after them.", "values": {"host_band_gap_eV": 0.86, "stable_charges": [1, -1], "further_charges_may_be_stable": true, "transition_levels": [{"charges": "+1/-1", "above_valence_band_eV": 0.33, "below_conduction_band_eV": 0.53}]}, "structure": {"cell": {"a": 8.268, "c": 6.188}, "sites": [["Sr", "3f", 0.3116, 0, 0], ["Sr", "3g", 0.646, 0, 0.5], ["As", "2e", 0, 0, 0.298], ["As", "4h", "1/3", "2/3", 0.2076]], "relaxed_in": "r²SCAN+rVV10", "starting_structure": "a calculated one from the Materials Project"}, "ground_state": {"method": "r²SCAN+rVV10", "program": "our DFT code", "energy_above_hull_meV_per_atom": 0, "magnetic_order": "none"}, "notes_on_the_results": {"notes": ["VASP then ran DD-RSH-CAM on four of the defect's structures and on the perfect cell, with the atoms held. Those are the states that were stable in r²SCAN or might become so, and the hybrid hasn't tested any other charge. The valence-band top is the perfect cell's highest level, moved by DD-RSH-CAM's own step from its k-point to the true top, and the gap of 0.9 eV is DD-RSH-CAM's by our DFT code. The step from the perfect cell's highest filled level to the valence-band top is 0.28 eV, by two DD-RSH-CAM runs in our DFT code on r²SCAN+rVV10's structures: the perfect supercell at its one k-point, and the crystal's own cell on a k-mesh. Having only one k-point shifts that level, usually downwards through the exact exchange, and counting the step from it cancels that error. DD-RSH-CAM's share of exact exchange falls from 100% at short range to 14% at long range, which is the inverse of the crystal's electronic permittivity, and is half way between at 0.4 Å.", "As the Fermi level rises through the gap, the defect's charge goes from +1 to −1. (+1/−1) lies 0.33 eV above the valence-band top and 0.53 eV below the conduction-band bottom. It takes more than one electron at once, but there the charge 0 lies 0.05 eV higher, so near that a negative U isn't shown.", "Counting from the valence-band top, the study from r²SCAN+rVV10's energies, in HSE06's gap of 0.7 eV, has (0/−1) at 0.15 eV. That puts (0/−1) 0.51 eV below HSE06's conduction-band bottom. That study's energy at a charge of 0 isn't plain r²SCAN's, whose self-interaction tends to spread a carrier. The trapped hole's energy is taken from its orbital, as calculated in the same structure without that carrier.", "At a charge of +1, it has 1 As at 1.95 Å and 3 Sr at 2.54 to 2.58 Å, where As had 1 As at 2.57 Å and 3 Sr at 3.13 Å, and lies 1.0 Å off the site. At a charge of −1, it has 3 Sr at 2.34 Å, where As had 1 As at 2.57 Å and 3 Sr at 3.13 Å (of which 1 Sr is now 4.08 Å away and 1 As is now 3.31 Å away), and lies 1.1 Å off the site.", "Not every starting structure settled in the search for a distortion that traps a hole at a charge of −1, so a lower state at a charge of 0 may have been missed.", "No starting structure put a second hole into the first one's distortion, so a state with two may lie lower than any here, which would deepen its level or add one.", "The remaining notes are on the crystal's structure and ground state.", "In r²SCAN+rVV10, a gap as narrow as this crystal's is often half the real one, or less."]}, "run_times": {"this_property": ["Our DFT code, r²SCAN DFPT permittivity and Born charges with their ground state (12 atoms, 80 k-points, 252-point k-mesh for the density and further k-points of its own for the field's response): 86 s on 16 vCPUs (AMD EPYC).", "Our DFT code, RPA@r²SCAN dielectric matrix at one q-point with its ground state (12 atoms, 2 k-points, 1,528 empty bands, 150 eV screening cutoff): 41 s on 16 vCPUs (AMD EPYC).", "Our DFT code, DD-RSH-CAM single point (12 atoms, 80 k-points): 1.7 min on 16 vCPUs (AMD EPYC).", "Our DFT code, DD-RSH-CAM's screened stand-in single point with band energies (12 atoms, 80 k-points, bands at 1 k-point): 2.2 min on 16 vCPUs (AMD EPYC).", "Our DFT code, r²SCAN single point, 2 runs (12 atoms): 14 s (36 k-points) and 22 s (150 k-points) on 4 vCPUs (AMD EPYC).", "Our DFT code, r²SCAN single point with band energies (12 atoms, 80 k-points, bands at 64 k-points): 15 s on 16 vCPUs (AMD EPYC).", "Our DFT code, r²SCAN single point with band energies, 3 runs (12 atoms, 80 k-points): from 16 s (bands at 6 k-points) to 21 s (bands at 12 k-points) on 4 vCPUs (AMD EPYC), summing to 54 s.", "Our DFT code, HSE06 single point with band energies (12 atoms, 80 k-points, bands at 1 k-point): 72 s on 16 vCPUs (AMD EPYC).", "Our DFT code, r²SCAN DFPT Γ-point phonons, permittivity and Born charges with their ground state (12 atoms, 80 k-points, 252-point k-mesh for the density and further k-points of its own for the field's response): 2.8 min on 16 vCPUs (AMD EPYC).", "pydefect, finite-size charge corrections, 22 runs: 2 to 4 s each on 4 vCPUs, summing to 58 s.", "Our DFT code, DD-RSH-CAM single point of the perfect supercell for the step to the valence-band top (48 atoms, 1 k-point): 35 s on 16 vCPUs (Intel Xeon).", "Our DFT code, DD-RSH-CAM single point with band edges for the step to the valence-band top (12 atoms, 64 k-points): 66 s on 16 vCPUs (Intel Xeon).", "Its runs, timed or not, include those on the perfect crystal, and the semilocal search for the defect's structures."]}}